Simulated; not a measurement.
{"formula": "C18H12N2O2Pt", "space_group": "P2_1/c", "property": "electric field gradients and quadrupole couplings", "method": {"name": "r²SCAN+rVV10", "program": "dft", "known_error": "In our tests on 74 crystals, 83 quadrupole couplings of various elements lay typically 10% from the measured ones, and within 25% four times in five, though small ones can be far off."}, "notes": ["The gradients are for atoms at rest. Vzz is the tensor's principal value of largest size. A coupling is the size of eQVzz/h, for the isotope's tabulated quadrupole moment Q (Stone, IAEA, INDC(NDS)-0833, 2021). A site's number counts its element's sites in the structure's order.", "Spin–orbit coupling is left out, which can move the gradients at and beside Pt. In our tests it moved some heavy elements' by next to nothing, and Bi's in Bi₂Se₃ by over half.", "Our tests had no ²H, and no ¹⁴N in a molecule. Where water or a CH₃, NH₃ or NH₄ group turns, a measured coupling is an average, and can be far smaller."], "caution": "Some of these results are doubtful; see the notes after them.", "values": {"sites": {"N": {"Vzz_1e21_V_per_m2": -3.56, "asymmetry": 0.06, "Vzz_axis": "at 56° to its shortest bond (to C)", "isotope": "14N", "quadrupole_coupling_size_MHz": 1.76, "highest_NQR_line_MHz": 1.34}, "H1": {"Vzz_1e21_V_per_m2": 2.82, "asymmetry": 0.07, "isotope": "2H", "quadrupole_coupling_size_MHz": 0.195, "highest_NQR_line_MHz": 0.15}, "H2": {"Vzz_1e21_V_per_m2": 2.76, "asymmetry": 0.05, "isotope": "2H", "quadrupole_coupling_size_MHz": 0.191, "highest_NQR_line_MHz": 0.145}, "H3": {"Vzz_1e21_V_per_m2": 2.92, "asymmetry": 0.08, "isotope": "2H", "quadrupole_coupling_size_MHz": 0.202, "highest_NQR_line_MHz": 0.155}, "H4": {"Vzz_1e21_V_per_m2": 2.8, "asymmetry": 0.05, "isotope": "2H", "quadrupole_coupling_size_MHz": 0.193, "highest_NQR_line_MHz": 0.147}, "H5": {"Vzz_1e21_V_per_m2": 2.86, "asymmetry": 0.06, "isotope": "2H", "quadrupole_coupling_size_MHz": 0.198, "highest_NQR_line_MHz": 0.151}, "H6": {"Vzz_1e21_V_per_m2": 2.92, "asymmetry": 0.09, "isotope": "2H", "quadrupole_coupling_size_MHz": 0.202, "highest_NQR_line_MHz": 0.156}, "Pt": {"Vzz_1e21_V_per_m2": null}, "C1": {"Vzz_1e21_V_per_m2": -2.62, "asymmetry": 0.99}, "C2": {"Vzz_1e21_V_per_m2": 2.97, "asymmetry": 0.26}, "C3": {"Vzz_1e21_V_per_m2": -2.99, "asymmetry": 0.44}, "C4": {"Vzz_1e21_V_per_m2": -2.28, "asymmetry": 0.15}, "C5": {"Vzz_1e21_V_per_m2": 1.68, "asymmetry": 0.15}, "C6": {"Vzz_1e21_V_per_m2": 3.45, "asymmetry": 0.2}, "C7": {"Vzz_1e21_V_per_m2": 2.83, "asymmetry": 0.23}, "C8": {"Vzz_1e21_V_per_m2": 3.07, "asymmetry": 0.19}, "C9": {"Vzz_1e21_V_per_m2": 1.71, "asymmetry": 0.41}, "O": {"Vzz_1e21_V_per_m2": 12.9, "asymmetry": 0.28, "isotope": "17O", "quadrupole_coupling_size_MHz": 7.99, "highest_NQR_line_MHz": 2.36}}}, "structure": {"cell": {"a": 11.287, "b": 4.601, "c": 14.837, "beta": 119.68}, "sites": [["N", "4e", 0.1156, 0.2176, 0.6101], ["H", "4e", 0.0365, 0.2351, 0.2077], ["H", "4e", 0.1945, 0.5963, 0.3358], ["H", "4e", 0.2935, 0.0972, 0.4009], ["H", "4e", 0.3669, 0.6525, 0.8029], ["H", "4e", 0.4583, 0.731, 0.518], ["H", "4e", 0.4648, 0.5854, 0.681], ["Pt", "2a", 0, 0, 0], ["C", "4e", 0.1117, 0.1515, 0.6956], ["C", "4e", 0.2014, 0.553, 0.2668], ["C", "4e", 0.2021, 0.1656, 0.4955], ["C", "4e", 0.2078, 0.0832, 0.5897], ["C", "4e", 0.2949, 0.0365, 0.4719], ["C", "4e", 0.2959, 0.6893, 0.2486], ["C", "4e", 0.3018, 0.6249, 0.1578], ["C", "4e", 0.3882, 0.6702, 0.0392], ["C", "4e", 0.3932, 0.7523, 0.1306], ["O", "4e", 0.1099, 0.1421, 0.9357]], "relaxed_in": "r²SCAN+rVV10", "starting_structure": "a measured one from the Crystallography Open Database"}, "ground_state": {"method": "r²SCAN+rVV10", "program": "dft", "energy_above_hull_meV_per_atom": 208, "magnetic_order": "none"}, "notes_on_the_results": {"notes": ["In 10²¹ V/m², Vzz comes out as −19.1 (asymmetry 0.08) at Pt. That isn't given as a value, since it's what is left of large parts that cancel, on which our codes have disagreed.", "Among the atoms of N, Vzz lies along 2 different directions.", "By Löwdin's projections, N's p orbital along the axis of Vzz holds 1.44 electrons, and the two across it 1.23 each on average. These counts move charge from anions to cations, so they compare only between sites with like neighbours, and to about 0.03 electron. In our tests such counts followed large changes of a gradient, but not always those of about 10%.", "Where the asymmetry is near 1, Vzz's sign and axis say little.", "The remaining notes are on the crystal's structure and ground state.", "In our tests on crystals of molecules, so narrow a gap in r²SCAN+rVV10 was typically 25 to 40% narrower than HSE06's."]}, "run_times": {"this_property": ["r²SCAN+rVV10 single point with electric field gradients (70 atoms, 60 k-points): 42 s on 16 vCPUs (Intel Xeon).", "r²SCAN+rVV10 single point (70 atoms, 60 k-points): 78 s on 16 vCPUs (Intel Xeon).", "Together these used 32 vCPU-minutes."]}}